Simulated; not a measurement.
{"material": "amorphous Al₆₉Ba₃₁ oxide", "family": "amorphous high-κ oxides", "design": {"base": "Al", "second": "Ba", "second_percent": 31, "third": null, "third_percent": 0, "fourth": null, "fourth_percent": 0, "nitrogen": 0}, "nominal_atomic_percent": {"Al": 29.42, "Ba": 13.22, "O": 57.36}, "method": "One cell of this glass, which learned potentials quenched from the melt and DFT then relaxed. One cell's values scatter about the glass's. Springs kept the hot anions from pairing. So fast a quench leaves more disorder than a real glass has, and the composition may really crystallise or unmix. VASP then calculated the cells in r²SCAN+rVV10 at one k-point, without spin. A cell counts as relaxed if no force is over 0.15 eV/Å. A learned potential proposes how the ions follow a strain or a field, and directions in which it slides are pinned. That can leave one cell's modulus a fifth too high. The moduli are Voigt's averages, an upper bound. Neighbours are counted within 1.32 times the cation's usual distance to its three nearest anions, and their means are over the cations. The mean bond length averages each kind of bond's median. The formation energy is from the elements' crystals and molecules, whose runs had their own cutoff and k-meshes, with no correction. The electrons' responses are plain r²SCAN's. The spectrum is of independent electrons on a finer mesh, with the empty bands raised by HSE06's shift. Tauc's line is fitted where α is 30,000 to 200,000 per cm, and no gap is given where it ends well below the cells' lowest transitions. The index is at 633 nm, from ε∞ in a finite field, with that spectrum's dispersion.", "check_against_measurements": {"summary": "Against measurements on dense films and bulk glasses of oxides and oxynitrides, this method's mean error, and its root-mean-square error in a change, were: density 1% low and 5% (45 cases); Young's modulus 18% low and 21% (29 cases); index 1% high and 3% (34 cases); dielectric constant κ 3% low and 37% (76 cases); Tauc gap 13% low and 23% (31 cases, and 1 with no value). Over amorphous materials of all sorts, they were 1% high and 2% for 50 bond lengths, and 1% high and 13% for 53 coordination numbers. No formation energy or thermal conductivity was compared.", "properties": {"density": {"bar": "met", "least_change_taken_as_resolved": "12%"}, "Young's modulus": {"bar": "missed, with an error in a change of 21% (23% among films), against a bar of 11% and 64% for predicting no change", "least_change_taken_as_resolved": "26%"}, "refractive index": {"bar": "missed, with an error in a change of 4.1% among films, against a bar of 3.5% and 19% for predicting no change", "least_change_taken_as_resolved": "7%"}, "dielectric constant κ": {"bar": "missed, with an error in a change of 37% (45% among films), against a bar of 15% and 90% for predicting no change", "least_change_taken_as_resolved": "57%"}, "Tauc gap": {"bar": "missed, with an error in a change of 23%, against a bar of 9% and 39% for predicting no change", "least_change_taken_as_resolved": "26%"}, "mean bond length": {"bar": "missed, with an error in a change of 2.7% among films, against a bar of 2% and 22% for predicting no change", "least_change_taken_as_resolved": "4%"}, "mean coordination number": {"bar": "missed, with an error in a change of 13% (15% among films), against a bar of 10% and 69% for predicting no change", "least_change_taken_as_resolved": "17%"}}}, "atoms_in_the_cell": {"Al": 30, "Ba": 14, "O": 59}, "density_g_per_cm3": 3.862, "youngs_modulus_gpa": 71.292, "mean_coordination": 5.045, "mean_bond_length_angstrom": 2.24, "formation_energy_ev_per_atom": -3.252, "bulk_modulus_gpa": 59.874, "shear_modulus_gpa": 27.387, "failures": [], "structure_from_the_learned_potential": {"cubic_cell_side_angstrom": 11.681, "positions_angstrom": {"Al": [[5.096, 4.497, 9.433], [7.644, 6.658, 3.382], [9.631, 6.119, 1.772], [3.389, 9.292, 9.168], [10.304, 8.77, 3.046], [3.682, 10.173, 0.48], [5.289, 4.335, 3.529], [3.601, 4.238, 6.462], [10.622, 3.248, 4.894], [9.071, 10.495, 1.576], [0.554, 5.689, 0.432], [3.148, 7.474, 6.31], [7.872, 10.821, 4.366], [5.728, 2.076, 7.3], [5.568, 7.356, 8.269], [9.367, 0.992, 11.124], [7.497, 2.403, 4.673], [6.275, 2.072, 10.391], [0.564, 3.38, 7.317], [1.388, 10.355, 7.199], [6.391, 9.305, 2.232], [10.695, 10.315, 9.485], [0.178, 5.967, 5.974], [3.209, 1.668, 0.342], [0.379, 2.785, 10.565], [0.708, 8.258, 5.15], [10.189, 8.142, 11.412], [1.231, 8.77, 11.154], [3.514, 4.467, 0.76], [6.032, 6.871, 5.389]], "Ba": [[6.734, 6.02, 0.126], [1.549, 4.357, 3.333], [10.613, 0.079, 5.585], [5.989, 0.826, 1.935], [2.937, 1.363, 8.733], [8.94, 2.641, 8.347], [7.012, 10.432, 10.13], [3.621, 7.473, 2.649], [2.851, 1.369, 4.752], [5.457, 10.213, 6.371], [9.479, 2.907, 2.002], [8.772, 8.181, 7.063], [0.657, 11.445, 1.336], [2.103, 5.848, 9.287]], "O": [[0.156, 9.141, 3.765], [9.218, 6.798, 0.211], [9.736, 0.289, 1.011], [6.302, 6.433, 7.017], [7.949, 0.842, 3.943], [5.226, 6.234, 9.551], [11.317, 4.821, 4.83], [0.6, 2.59, 8.85], [11.426, 10.275, 7.881], [7.658, 1.453, 11.305], [10.847, 2.605, 6.525], [4.484, 7.762, 5.17], [11.068, 7.526, 6.021], [7.149, 2.456, 6.391], [11.13, 5.243, 1.71], [10.405, 2.377, 11.033], [2.714, 10.619, 8.286], [0.167, 7.363, 11.492], [1.664, 6.734, 5.025], [4.268, 10.039, 10.504], [6.564, 8.777, 8.464], [4.74, 5.004, 1.936], [4.028, 8.225, 7.853], [3.853, 4.29, 10.713], [4.773, 1.649, 11.185], [11.52, 2.255, 3.724], [9.641, 8.935, 9.954], [7.495, 7.692, 4.858], [2.223, 5.694, 1.044], [8.96, 3.305, 4.476], [0.312, 5.116, 7.477], [9.496, 7.259, 3.105], [6.34, 10.296, 3.694], [6.247, 5.653, 4.144], [4.59, 1.033, 6.507], [9.244, 10.194, 3.343], [10.248, 9.19, 1.254], [3.255, 5.845, 6.982], [2.199, 9.267, 0.831], [2.169, 3.168, 6.581], [2.165, 8.265, 9.823], [3.315, 0.104, 1.161], [1.918, 8.896, 6.271], [6.215, 2.849, 3.511], [4.814, 9.469, 1.561], [3.989, 4.071, 4.74], [1.648, 1.678, 11.198], [6.686, 7.613, 2.209], [8.151, 10.526, 6.037], [6.303, 1.309, 8.799], [6.572, 3.766, 10.038], [4.714, 3.587, 7.838], [1.364, 11.646, 6.039], [0.192, 10.136, 10.8], [8.197, 5.261, 2.251], [9.576, 0.021, 9.69], [7.442, 10.23, 1.117], [0.565, 4.481, 10.898], [3.088, 2.928, 1.54]]}}, "structure_relaxed_by_dft": {"cubic_cell_side_angstrom": 11.649, "positions_angstrom": {"Al": [[5.058, 4.485, 9.398], [7.643, 6.612, 3.39], [9.602, 6.078, 1.754], [3.396, 9.27, 9.131], [10.292, 8.736, 3.012], [3.675, 10.133, 0.494], [5.271, 4.303, 3.507], [3.569, 4.218, 6.43], [10.553, 3.291, 4.9], [9.056, 10.473, 1.547], [0.559, 5.68, 0.446], [3.165, 7.438, 6.295], [7.896, 10.787, 4.356], [5.679, 2.054, 7.263], [5.573, 7.313, 8.255], [9.34, 1.002, 11.044], [7.461, 2.395, 4.668], [6.22, 2.042, 10.364], [0.544, 3.421, 7.308], [1.428, 10.318, 7.138], [6.393, 9.266, 2.226], [10.707, 10.287, 9.473], [0.178, 6.002, 5.943], [3.158, 1.646, 0.374], [0.358, 2.784, 10.539], [0.764, 8.264, 5.067], [10.154, 8.087, 11.364], [1.232, 8.755, 11.13], [3.495, 4.442, 0.76], [6.059, 6.789, 5.412]], "Ba": [[6.684, 5.971, 0.164], [1.519, 4.353, 3.343], [10.508, 0.174, 5.802], [5.947, 0.798, 1.942], [2.931, 1.363, 8.735], [8.806, 2.971, 8.348], [7.015, 10.43, 10.052], [3.636, 7.43, 2.655], [2.805, 1.369, 4.688], [5.431, 10.168, 6.332], [9.444, 2.854, 2.011], [8.805, 8.166, 7.072], [0.652, 11.34, 1.445], [2.06, 5.857, 9.271]], "O": [[0.225, 9.082, 3.638], [9.185, 6.733, 0.178], [9.731, 0.294, 0.967], [6.314, 6.324, 7.043], [7.954, 0.843, 3.95], [5.218, 6.219, 9.554], [11.231, 4.87, 4.817], [0.65, 2.626, 8.831], [11.458, 10.248, 7.876], [7.617, 1.427, 11.254], [10.756, 2.693, 6.557], [4.526, 7.699, 5.181], [11.076, 7.584, 5.959], [7.117, 2.461, 6.391], [11.109, 5.22, 1.718], [10.32, 2.427, 10.933], [2.776, 10.596, 8.2], [0.173, 7.341, 11.459], [1.683, 6.71, 4.991], [4.268, 9.996, 10.485], [6.568, 8.738, 8.409], [4.745, 4.981, 1.913], [4.037, 8.181, 7.836], [3.825, 4.269, 10.68], [4.728, 1.627, 11.18], [11.466, 2.283, 3.75], [9.664, 8.883, 9.892], [7.52, 7.612, 4.889], [2.227, 5.683, 1.058], [8.897, 3.331, 4.474], [0.274, 5.161, 7.462], [9.463, 7.233, 3.076], [6.369, 10.249, 3.69], [6.245, 5.6, 4.137], [4.555, 1.036, 6.428], [9.259, 10.177, 3.319], [10.205, 9.146, 1.22], [3.229, 5.816, 6.977], [2.212, 9.203, 0.842], [2.118, 3.183, 6.521], [2.139, 8.275, 9.767], [3.279, 0.084, 1.191], [1.976, 8.874, 6.208], [6.181, 2.808, 3.5], [4.806, 9.463, 1.595], [3.969, 4.061, 4.712], [1.592, 1.668, 11.212], [6.665, 7.571, 2.228], [8.157, 10.478, 6.03], [6.198, 1.281, 8.772], [6.54, 3.738, 9.988], [4.672, 3.566, 7.809], [1.328, 11.566, 5.935], [0.226, 10.147, 10.795], [8.171, 5.218, 2.241], [9.558, 11.643, 9.641], [7.426, 10.19, 1.098], [0.573, 4.473, 10.882], [3.078, 2.915, 1.565]]}}, "run_times": ["melt and quench on the learned potential PET-MAD-S 1.6 (with VASP's single points, to correct its pressure), 6 runs (101 to 103 atoms): 4,924 to 9,856 s each on 4 vCPUs (AMD EPYC).", "r²SCAN+rVV10 relaxation in VASP, 6 runs (101 to 103 atoms): 265 to 684 s each on 16 vCPUs (AMD EPYC, Intel Xeon).", "r²SCAN response to a field in VASP, 4 runs (101 to 103 atoms): 954 to 1,617 s each on 16 vCPUs (AMD EPYC, Intel Xeon).", "r²SCAN+rVV10 force constants in VASP, 4 runs (101 to 103 atoms): 597 to 653 s each on 16 vCPUs (AMD EPYC, Intel Xeon).", "r²SCAN+rVV10 elastic constants in VASP, 6 runs (101 to 103 atoms): 784 to 1,242 s each on 16 vCPUs (AMD EPYC, Intel Xeon).", "HSE06 levels in VASP, 4 runs (101 to 103 atoms): 160 to 238 s each on 16 vCPUs (AMD EPYC, Intel Xeon).", "r²SCAN optical spectrum in VASP, 4 runs (101 to 103 atoms): 512 to 1,064 s each on 16 vCPUs (AMD EPYC)."]}